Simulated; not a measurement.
{"formula": "Sc5Ni4Zn", "space_group": "P4/mmm", "property": "plasma frequency and Fermi velocity", "method": {"name": "r²SCAN", "program": "The DFT code and BoltzTraP2 26.3.1", "known_error": "In our tests on 28 metals, its plasma frequencies missed the measured ones by 13% in the median and were mostly too high, most of all in the magnets Fe and FeSn, at 1.7 and 2.6 times the measured."}, "notes": ["BoltzTraP2 interpolated the bands from 840 irreducible k-points. The sums over the Fermi surface are at 300 K, without spin–orbit coupling. The plasma frequency is Drude's, unscreened. All electrons are taken to have one mean free path λ, which isn't calculated. Correlations that make electrons heavier are left out."], "structure": {"cell": {"a": 3.163, "c": 16.146}, "sites": [["Sc", "1a", 0, 0, 0], ["Sc", "2g", 0, 0, 0.1943], ["Sc", "2g", 0, 0, 0.3875], ["Ni", "2h", 0.5, 0.5, 0.0975], ["Ni", "2h", 0.5, 0.5, 0.2933], ["Zn", "1d", 0.5, 0.5, 0.5]], "relaxed_in": "r²SCAN", "starting_structure": "a calculated one from the Alexandria database"}, "values": {"plasma_frequency_eV": 5.49, "rms_fermi_velocity_1e5_m_per_s": 5.1, "resistivity_times_mean_free_path_1e-16_ohm_m2": 8.7, "lowest_plasma_frequency_eV": 5.1, "highest_plasma_frequency_eV": 5.68, "resistivity_times_mean_free_path_along_best_axis_1e-16_ohm_m2": 8.3, "resistivity_times_mean_free_path_along_worst_axis_1e-16_ohm_m2": 9.65}, "ground_state": {"method": "r²SCAN", "program": "dft", "energy_above_hull_meV_per_atom": 5, "magnetic_order": "none"}, "notes_on_the_results": {"notes": ["The plasma frequency is 5.68 eV in the ab plane and 5.10 along c, with a root mean square of 5.49. On their own k-mesh, these sums have 0.72 states per eV and atom at the Fermi level.", "The resistivity times λ is 8.30 × 10⁻¹⁶ Ω m² in the ab plane and 9.65 along c, with a harmonic mean of 8.70."]}, "run_times": {"this_property": ["r²SCAN single point with band energies (10 atoms, 324 k-points, bands at 63 k-points): 18 s on 4 vCPUs (AMD EPYC).", "r²SCAN single point with band energies, 6 runs (10 atoms, 324 k-points): from 10 s (bands at 144 k-points) to 20 s (bands at 840 k-points) on 16 vCPUs (AMD EPYC), summing to 85 s.", "BoltzTraP2, band interpolation and Boltzmann transport, 4 runs (10 atoms, 10 bands): from 6 s (63 irreducible k-points) to 10 s (840 irreducible k-points) on 4 vCPUs (AMD EPYC), summing to 31 s.", "Together these used 26 vCPU-minutes."]}}